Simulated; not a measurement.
{"series": "The cleavage of hcp Os", "what_changes": "the plane", "about": "These values are gathered from the members' own records, and the series may have further members that aren't given here. A pair of members is compared in the methods that have both. The methods disagree on it if two put it in opposite orders, each by more than any stated margin, and it's otherwise too close to tell if one is within that margin. Signs are counted likewise. A percentage is null where the mean size is within the margin. Agreement between methods doesn't show that they're right.", "quantities": [{"quantity": "the lowest relaxed work of separation, in J/m²", "methods_and_checks": ["The work of separation is the energy to part the crystal at a cut, per unit area, and so is the sum of the two new faces' energies. The rigid one moves the two sides apart with no atom relaxed, and the traction is its slope with the opening. r²SCAN relaxed a member in VASP 6.6.1 (a patched build), and any other functional is a single point on its structures, strained to its own lattice but for HSE06 and r²SCAN+rVV10. The main method missed its check against published measurements, most of them taken from abstracts or at second hand: Griffith's toughness was off by 64% (1.3 MPa√m) at the median of 12 measured planes of metallic crystals, and too low in 9, as plastic flow adds to the real one, and the order was right in 60% of the pairs whose measurements differ by over 30%. The plane of lowest toughness was one that is seen to cleave most readily in 36 of 47 crystals."], "members": [{"member": "(0 0 0 1)", "r2SCAN": 6.45, "PBEsol": 6.8, "RPBE": 5.59, "r2SCAN+rVV10": 7.31}, {"member": "(1 0 -1 0)", "note": "From either of two starts, a single point for PBEsol's value kept under half the moments of the state that it repeats, so it may be another magnetic state's. From either of two starts, a single point for RPBE's value kept under half the moments of the state that it repeats, so it may be another magnetic state's. r²SCAN gave the host's atoms at the faces moments of up to 0.46 μB, though the crystal isn't a magnet. It tends to overstate metals' magnetism.", "r2SCAN": 7.34, "PBEsol": 7.73, "RPBE": 6.41, "r2SCAN+rVV10": 8.22}, {"member": "(1 0 -1 1)", "r2SCAN": 7.48, "PBEsol": 7.79, "RPBE": 6.49, "r2SCAN+rVV10": 8.35}, {"member": "(1 1 -2 0)", "note": "From either of two starts, a single point for PBEsol's value kept under half the moments of the state that it repeats, so it may be another magnetic state's. From either of two starts, a single point for RPBE's value kept under half the moments of the state that it repeats, so it may be another magnetic state's. r²SCAN gave the host's atoms at the faces moments of up to 0.74 μB, though the crystal isn't a magnet. It tends to overstate metals' magnetism.", "r2SCAN": 8.6, "PBEsol": 9.05, "RPBE": 7.56, "r2SCAN+rVV10": 9.53}], "agreement": {"margin": 0.03, "all methods": {"on_each_member's_sign": {"agree": 4, "disagree": 0}, "on_each_pair's_order": {"agree": 6, "disagree": 0}}, "PBEsol against r2SCAN": {"on_each_member's_sign": {"agree": 4, "disagree": 0}, "on_each_pair's_order": {"agree": 6, "disagree": 0}, "mean_difference": 0.375, "mean_absolute_difference_as_percent_of_the_mean_size": 5.0, "mean_absolute_difference_in_changes_between_members_as_percent_of_their_mean_size": 7.0}, "RPBE against r2SCAN": {"on_each_member's_sign": {"agree": 4, "disagree": 0}, "on_each_pair's_order": {"agree": 6, "disagree": 0}, "mean_difference": -0.955, "mean_absolute_difference_as_percent_of_the_mean_size": 12.8, "mean_absolute_difference_in_changes_between_members_as_percent_of_their_mean_size": 9.1}, "r2SCAN+rVV10 against r2SCAN": {"on_each_member's_sign": {"agree": 4, "disagree": 0}, "on_each_pair's_order": {"agree": 6, "disagree": 0}, "mean_difference": 0.885, "mean_absolute_difference_as_percent_of_the_mean_size": 11.9, "mean_absolute_difference_in_changes_between_members_as_percent_of_their_mean_size": 3.3}}}, {"quantity": "the rigid work of separation, in J/m²", "methods_and_checks": ["The work of separation is the energy to part the crystal at a cut, per unit area, and so is the sum of the two new faces' energies. The rigid one moves the two sides apart with no atom relaxed, and the traction is its slope with the opening. r²SCAN relaxed a member in VASP 6.6.1 (a patched build), and any other functional is a single point on its structures, strained to its own lattice but for HSE06 and r²SCAN+rVV10. The main method missed its check against published measurements, most of them taken from abstracts or at second hand: Griffith's toughness was off by 64% (1.3 MPa√m) at the median of 12 measured planes of metallic crystals, and too low in 9, as plastic flow adds to the real one, and the order was right in 60% of the pairs whose measurements differ by over 30%. The plane of lowest toughness was one that is seen to cleave most readily in 36 of 47 crystals."], "members": [{"member": "(0 0 0 1)", "r2SCAN": 6.67, "PBEsol": 7.0, "RPBE": 5.78, "r2SCAN+rVV10": 7.55}, {"member": "(1 0 -1 0)", "note": "From either of two starts, a single point for PBEsol's value kept under half the moments of the state that it repeats, so it may be another magnetic state's. From either of two starts, a single point for RPBE's value kept under half the moments of the state that it repeats, so it may be another magnetic state's. r²SCAN gave the host's atoms at the faces moments of up to 0.46 μB, though the crystal isn't a magnet. It tends to overstate metals' magnetism.", "r2SCAN": 7.67, "PBEsol": 8.0, "RPBE": 6.67, "r2SCAN+rVV10": 8.56}, {"member": "(1 0 -1 1)", "r2SCAN": 7.83, "PBEsol": 8.12, "RPBE": 6.8, "r2SCAN+rVV10": 8.72}, {"member": "(1 1 -2 0)", "note": "From either of two starts, a single point for PBEsol's value kept under half the moments of the state that it repeats, so it may be another magnetic state's. From either of two starts, a single point for RPBE's value kept under half the moments of the state that it repeats, so it may be another magnetic state's. r²SCAN gave the host's atoms at the faces moments of up to 0.74 μB, though the crystal isn't a magnet. It tends to overstate metals' magnetism.", "r2SCAN": 9.22, "PBEsol": 9.58, "RPBE": 8.09, "r2SCAN+rVV10": 10.13}], "agreement": {"margin": 0.03, "all methods": {"on_each_member's_sign": {"agree": 4, "disagree": 0}, "on_each_pair's_order": {"agree": 6, "disagree": 0}}, "PBEsol against r2SCAN": {"on_each_member's_sign": {"agree": 4, "disagree": 0}, "on_each_pair's_order": {"agree": 6, "disagree": 0}, "mean_difference": 0.327, "mean_absolute_difference_as_percent_of_the_mean_size": 4.2, "mean_absolute_difference_in_changes_between_members_as_percent_of_their_mean_size": 2.7}, "RPBE against r2SCAN": {"on_each_member's_sign": {"agree": 4, "disagree": 0}, "on_each_pair's_order": {"agree": 6, "disagree": 0}, "mean_difference": -1.01, "mean_absolute_difference_as_percent_of_the_mean_size": 12.9, "mean_absolute_difference_in_changes_between_members_as_percent_of_their_mean_size": 9.6}, "r2SCAN+rVV10 against r2SCAN": {"on_each_member's_sign": {"agree": 4, "disagree": 0}, "on_each_pair's_order": {"agree": 6, "disagree": 0}, "mean_difference": 0.893, "mean_absolute_difference_as_percent_of_the_mean_size": 11.4, "mean_absolute_difference_in_changes_between_members_as_percent_of_their_mean_size": 1.2}}}, {"quantity": "the peak of the rigid traction, in GPa", "methods_and_checks": ["The work of separation is the energy to part the crystal at a cut, per unit area, and so is the sum of the two new faces' energies. The rigid one moves the two sides apart with no atom relaxed, and the traction is its slope with the opening. r²SCAN relaxed a member in VASP 6.6.1 (a patched build), and any other functional is a single point on its structures, strained to its own lattice but for HSE06 and r²SCAN+rVV10. The main method missed its check against published measurements, most of them taken from abstracts or at second hand: Griffith's toughness was off by 64% (1.3 MPa√m) at the median of 12 measured planes of metallic crystals, and too low in 9, as plastic flow adds to the real one, and the order was right in 60% of the pairs whose measurements differ by over 30%. The plane of lowest toughness was one that is seen to cleave most readily in 36 of 47 crystals."], "members": [{"member": "(0 0 0 1)", "r2SCAN": 49.0, "PBEsol": 50.6, "RPBE": 43.7, "r2SCAN+rVV10": 51.5}, {"member": "(1 0 -1 0)", "note": "From either of two starts, a single point for PBEsol's value kept under half the moments of the state that it repeats, so it may be another magnetic state's. From either of two starts, a single point for RPBE's value kept under half the moments of the state that it repeats, so it may be another magnetic state's. r²SCAN gave the host's atoms at the faces moments of up to 0.46 μB, though the crystal isn't a magnet. It tends to overstate metals' magnetism.", "r2SCAN": 55.5, "PBEsol": 57.4, "RPBE": 49.8, "r2SCAN+rVV10": 58.0}, {"member": "(1 0 -1 1)", "r2SCAN": 58.4, "PBEsol": 59.9, "RPBE": 52.2, "r2SCAN+rVV10": 60.8}, {"member": "(1 1 -2 0)", "note": "From either of two starts, a single point for PBEsol's value kept under half the moments of the state that it repeats, so it may be another magnetic state's. From either of two starts, a single point for RPBE's value kept under half the moments of the state that it repeats, so it may be another magnetic state's. r²SCAN gave the host's atoms at the faces moments of up to 0.74 μB, though the crystal isn't a magnet. It tends to overstate metals' magnetism.", "r2SCAN": 56.4, "PBEsol": 58.0, "RPBE": 50.4, "r2SCAN+rVV10": 58.8}], "agreement": {"margin": 0.3, "all methods": {"on_each_member's_sign": {"agree": 4, "disagree": 0}, "on_each_pair's_order": {"agree": 6, "disagree": 0}}, "PBEsol against r2SCAN": {"on_each_member's_sign": {"agree": 4, "disagree": 0}, "on_each_pair's_order": {"agree": 6, "disagree": 0}, "mean_difference": 1.65, "mean_absolute_difference_as_percent_of_the_mean_size": 3.0, "mean_absolute_difference_in_changes_between_members_as_percent_of_their_mean_size": 4.1}, "RPBE against r2SCAN": {"on_each_member's_sign": {"agree": 4, "disagree": 0}, "on_each_pair's_order": {"agree": 6, "disagree": 0}, "mean_difference": -5.8, "mean_absolute_difference_as_percent_of_the_mean_size": 10.6, "mean_absolute_difference_in_changes_between_members_as_percent_of_their_mean_size": 10.3}, "r2SCAN+rVV10 against r2SCAN": {"on_each_member's_sign": {"agree": 4, "disagree": 0}, "on_each_pair's_order": {"agree": 6, "disagree": 0}, "mean_difference": 2.45, "mean_absolute_difference_as_percent_of_the_mean_size": 4.5, "mean_absolute_difference_in_changes_between_members_as_percent_of_their_mean_size": 1.4}}}, {"quantity": "Griffith's toughness at its least, in MPa√m", "methods_and_checks": ["The work of separation is the energy to part the crystal at a cut, per unit area, and so is the sum of the two new faces' energies. The rigid one moves the two sides apart with no atom relaxed, and the traction is its slope with the opening. r²SCAN relaxed a member in VASP 6.6.1 (a patched build), and any other functional is a single point on its structures, strained to its own lattice but for HSE06 and r²SCAN+rVV10. The main method missed its check against published measurements, most of them taken from abstracts or at second hand: Griffith's toughness was off by 64% (1.3 MPa√m) at the median of 12 measured planes of metallic crystals, and too low in 9, as plastic flow adds to the real one, and the order was right in 60% of the pairs whose measurements differ by over 30%. The plane of lowest toughness was one that is seen to cleave most readily in 36 of 47 crystals."], "members": [{"member": "(0 0 0 1)", "r2SCAN": 2.23}, {"member": "(1 0 -1 0)", "note": "From either of two starts, a single point for PBEsol's value kept under half the moments of the state that it repeats, so it may be another magnetic state's. From either of two starts, a single point for RPBE's value kept under half the moments of the state that it repeats, so it may be another magnetic state's. r²SCAN gave the host's atoms at the faces moments of up to 0.46 μB, though the crystal isn't a magnet. It tends to overstate metals' magnetism.", "r2SCAN": 2.3}, {"member": "(1 0 -1 1)", "r2SCAN": 2.33}, {"member": "(1 1 -2 0)", "note": "From either of two starts, a single point for PBEsol's value kept under half the moments of the state that it repeats, so it may be another magnetic state's. From either of two starts, a single point for RPBE's value kept under half the moments of the state that it repeats, so it may be another magnetic state's. r²SCAN gave the host's atoms at the faces moments of up to 0.74 μB, though the crystal isn't a magnet. It tends to overstate metals' magnetism.", "r2SCAN": 2.49}]}]}